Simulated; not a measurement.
{"formula": "Er2O2(CN2)", "space_group": "P-3m1", "property": "lattice thermal conductivity", "of": {"temperature_K": 600}, "method": {"name": "the phonons' Boltzmann equation with three-phonon, four-phonon and isotope scattering, and wave-like tunnelling between branches, on forces from r²SCAN", "program": "Our DFT code, phono3py 4.13 and FourPhonon 1.3, with our own scripts for the force constants", "known_error": "In our test of r²SCAN near 300 K on 7 crystals with such strongly damped phonons, it was typically a factor of 1.4 from the measured value, and mostly too low."}, "notes": ["The crystal is taken as perfectly ordered, and any mixing of its elements on one kind of site, as in a solid solution, would usually lower the conductivity, and greatly if their masses differ widely.", "The conductivity is a mean over directions, for the perfect lattice as it is at 0 K, whether or not that survives to this temperature.", "The force constants were fitted to the forces in 114 randomly displaced supercells, with Born charges found by perturbation theory in our DFT code with r²SCAN.", "The strongest bonds set the cubic forces' share, which says little of a loosely held atom.", "The carriers' medians are weighted by the heat that each mode carries, and that of the free path needn't be the product of the other two. These medians follow whichever modes still carry the heat, so more scattering can raise them.", "Branches are counted from the lowest at each wavevector.", "The phonons' mesh has 1,575 wavevectors, and a listed mode's share of the heat is that of all its equivalent wavevectors together. The modes nearest Γ also stand for the longer waves that the mesh misses, so their shares, and those of the lowest frequencies, depend on the mesh. The four-phonon rates are sampled at random, so the lifetime and share of a mode that is scattered mostly that way can be far off.", "Tunnelling between branches is in the conductivity, and is left out of the shares of the heat and of the medians.", "The 4f levels of Er, which scatter phonons and hold heat in a real crystal, are left out.", "Wavevectors q are in the reciprocal axes of the conventional cell.", "Our tests of these vibrations against measurement had no crystal with a partly filled 4f shell in the core.", "The remaining notes are on the crystal's structure and ground state.", "Er is calculated as trivalent, with its 4f electrons held in the core, so their moment and levels are left out. Its PAW file is pslibrary's, regenerated with an added f projector that was set by agreement with VASP.", "The gap in r²SCAN is usually too narrow, but the 4f levels that are left out, above all Pr's and Tb's, can really lie inside a wide gap, and make the real one narrower still."], "caution": "Some of these results are doubtful; see the notes after them.", "values": {"conductivity_W_per_m_K": 4.0, "conductivity_by_axis_W_per_m_K": {"a": 4.6, "b": 4.6, "c": 3.0}, "isotopically_pure_conductivity_W_per_m_K": 4.0, "conductivity_in_100_nm_grains_W_per_m_K": 3.4, "conductivity_by_axis_within_one_100_nm_grain_W_per_m_K": {"a": 3.8, "b": 3.8, "c": 2.5}, "frequency_below_which_heat_is_carried_in_100_nm_grains_cm-1": {"50%": 88, "90%": 193}, "percent_of_heat_by_the_lowest_three_branches_in_100_nm_grains": 69, "lattice_thermal_diffusivity_mm2_per_s": 1.5, "isochoric_heat_capacity_MJ_per_m3_K": 2.71, "heat_carriers": {"median_free_path_nm": 11, "median_speed_km_per_s": 2.6, "median_lifetime_ps": 4.1, "percent_of_heat_capacity_that_carries_half_the_heat": 2.6}, "frequency_below_which_heat_is_carried_cm-1": {"50%": 78, "90%": 176}, "percent_of_heat_by_frequency_cm-1": {"0 to 50": 30, "50 to 100": 35, "100 to 150": 20, "150 to 200": 7, "200 to 250": 1, "250 to 300": 1, "300 to 350": 0, "over 350": 5}, "percent_of_heat_by_branch": {"1": 23, "2": 31, "3": 20, "4": 7, "5": 7, "6": 4, "7 to 21": 8}, "modes_that_carry_the_most_heat": [{"branch": 3, "at": "q = (1/15, 0, 0)", "equivalent_wavevectors": 6, "frequency_cm-1": 38, "speed_km_per_s": 5.3, "lifetime_ps": 17, "percent_of_heat": 4.1}, {"branch": 1, "at": "q = (1/15, 0, 0)", "equivalent_wavevectors": 6, "frequency_cm-1": 10, "speed_km_per_s": 2.1, "lifetime_ps": 94, "percent_of_heat": 3.8}, {"branch": 2, "at": "q = (0, 1/15, 1/7)", "equivalent_wavevectors": 6, "frequency_cm-1": 28, "speed_km_per_s": 3.2, "lifetime_ps": 29, "percent_of_heat": 2.1}, {"branch": 2, "at": "q = (1/15, 0, 1/7)", "equivalent_wavevectors": 6, "frequency_cm-1": 29, "speed_km_per_s": 3.2, "lifetime_ps": 28, "percent_of_heat": 2.0}, {"branch": 2, "at": "q = (1/15, 1/15, 1/7)", "equivalent_wavevectors": 12, "frequency_cm-1": 36, "speed_km_per_s": 3.3, "lifetime_ps": 12, "percent_of_heat": 1.6}, {"branch": 1, "at": "q = (1/15, 1/15, 0)", "equivalent_wavevectors": 6, "frequency_cm-1": 23, "speed_km_per_s": 2.8, "lifetime_ps": 27, "percent_of_heat": 1.4}, {"branch": 3, "at": "q = (1/15, 1/15, 0)", "equivalent_wavevectors": 6, "frequency_cm-1": 64, "speed_km_per_s": 5.0, "lifetime_ps": 7.8, "percent_of_heat": 1.2}, {"branch": 2, "at": "q = (1/15, 0, 0)", "equivalent_wavevectors": 6, "frequency_cm-1": 19, "speed_km_per_s": 2.7, "lifetime_ps": 20, "percent_of_heat": 1.2}], "heat_capacity_weighted_anharmonic_linewidth_percent_of_frequency": 6.3, "that_linewidth_without_four_phonon_scattering_percent": 3.8, "cubic_forces_at_classical_thermal_displacements_percent_of_harmonic": 22, "four_phonon_percent_of_heat_carrying_phonons_scattering": 19, "tunnelling_percent_of_conductivity": 10}, "structure": {"cell": {"a": 3.656, "c": 8.11}, "sites": [["Er", "2d", "1/3", "2/3", 0.3237], ["C", "1a", 0, 0, 0], ["O", "2d", "1/3", "2/3", 0.6025], ["N", "2c", 0, 0, 0.1512]], "relaxed_in": "r²SCAN", "starting_structure": "a calculated one from the Materials Project"}, "ground_state": {"method": "r²SCAN", "program": "our DFT code", "energy_above_hull_meV_per_atom": 0, "magnetic_order_without_4f_moments": "none"}, "notes_on_the_results": {"notes": ["The conductivity would be 38% higher without four-phonon scattering, and 1% lower in the relaxation-time approximation.", "Our own correction for the longest sound waves, which phono3py's mesh samples poorly, gives 7% of the conductivity.", "The grains' walls are taken to scatter every phonon. The conductivity in grains includes 0.40 W/(m K) of tunnelling, which was calculated again with the walls' scattering added to the modes' widths. The values by axis within one grain include tunnelling.", "Tunnelling isn't calculated again for the mean values without four-phonon scattering and with one isotope of each element, but is held at 0.40 W/(m K).", "By the fitted force constants, the lowest optical mode at Γ is 97 cm⁻¹, moving the atoms mostly perpendicular to c, with 91% of its kinetic energy on Er; and the lowest mode of the waves that double the cell, at A, is 18 cm⁻¹, moving the atoms mostly perpendicular to c, with 84% of its kinetic energy on Er. Under 40 cm⁻¹ the fit can be off by tens of cm⁻¹, and can hide a weak instability. A mode can be low because its atoms are heavy, so these shares needn't show which atom is held most loosely.", "At 600 K its phonons are strongly damped. Heat then also shifts their frequencies, which is left out, and can change the value by a third or more.", "A separate calculation of its harmonic spectrum, by frozen waves, found no imaginary mode at its own wavevectors.", "The remaining notes are on the crystal's structure and ground state.", "An estimate puts this formula's other structure higher. It rests on a stored DFT result in VASP's r²SCAN, shifted by a fit to the scale of our DFT code's r²SCAN. Only the shift depends on a structure that a learned potential relaxed."]}, "run_times": {"this_property": ["Drawing of randomly displaced supercells: 1 s on 4 vCPUs (AMD EPYC).", "Our DFT code, r²SCAN single point, 118 runs: from 7 s (21 atoms, 2×2×2 k-mesh) to 25 s (35 atoms, 16 k-points) on 4 vCPUs (AMD EPYC), summing to 25 min.", "Our DFT code, r²SCAN DFPT permittivity and Born charges with their ground state (7 atoms, 144 k-points, 192-point k-mesh for the field's response in a reduced basis, 896-point k-mesh for the sum of the electric susceptibility): 1.9 min on 4 vCPUs (AMD EPYC).", "phono3py and FourPhonon, phonon Boltzmann transport with three-phonon scattering and randomly sampled four-phonon processes, after a fit of force constants to given forces (7 atoms, 1,575 three-phonon q-points): 8.7 min on 16 vCPUs (AMD EPYC).", "Together these used 4.1 vCPU-hours."]}}